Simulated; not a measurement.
{"formula": "CaAlF5", "space_group": "C2/c", "property": "surface energy and band edges", "of": {"face": "(1 0 -2)", "termination": "F, with CaAlF3 at 0.25 Å beneath it as cut"}, "method": {"name": "r²SCAN on a slab, with HSE06 for the band edges that are marked so", "program": "dft", "known_error": "In our tests on ten faces, ionisation energies were on average 0.4 eV off in HSE06 and 0.8 in r²SCAN, and up to 1.1 and 1.7 too low (MgO), and seven faces' affinities 0.3 and 0.4 eV off on average, and up to 0.9 and 1.2; the surface energy is untested."}, "notes": ["The band edges are the crystal's own, and leave out the face's states in the gap.", "The cut breaks 8.0 Ca–F (2.29 to 2.34 Å) and 4.0 Al–F (1.87 Å) bonds per nm², for the two new faces together.", "The slab is bare and stoichiometric. A learned potential (PET-OMat) chose its cut and starting positions, from which r²SCAN relaxed it, with its middle held. A reconstruction may have been missed.", "The remaining notes are on the crystal's structure and ground state.", "The gap of a halide in r²SCAN is typically 25 to 35% too narrow, by our tests."], "caution": "Some of these results are doubtful; see the notes after them.", "structure": {"cell": {"a": 8.722, "b": 6.311, "c": 7.324, "beta": 114.95}, "sites": [["Ca", "4e", 0, 0.4553, 0.25], ["Al", "4a", 0, 0, 0], ["F", "4e", 0, 0.0598, 0.25], ["F", "8f", 0.0123, 0.2836, 0.9725], ["F", "8f", 0.2219, 0.0188, 0.6139]], "relaxed_in": "r²SCAN", "starting_structure": "a measured one from the Crystallography Open Database", "slab": {"atoms": 126, "thickness_A": 16.5, "surface_cell": {"a": 6.31, "b": 15.82, "gamma": 90.0}}}, "values": {"surface_energy_J_per_m2": 0.58, "ionisation_energy_eV": 8.57, "electron_affinity_eV": 0.36, "ionisation_energy_hse06_eV": 9.7, "electron_affinity_hse06_eV": 0.06, "gap_at_face_eV": 7.6, "filled_surface_states_above_valence_top_eV": 0.13, "empty_surface_states_below_conduction_bottom_eV": 0.47, "tensile_surface_stress_averaged_over_directions_N_per_m": 0.8, "outer_atoms_move_out_from_slab_middle_A": {"F": -0.03}}, "ground_state": {"method": "r²SCAN", "program": "dft", "energy_above_hull_meV_per_atom": 5, "magnetic_order": "none"}, "notes_on_the_results": {"notes": ["The lowest of the face's empty states lies only 0.84 eV under the vacuum level, and so may reach well outside the face.", "The gap is wider than any in our tests, so the band edges may be off by more than in those."]}, "run_times": {"this_property": ["The learned potential PET-OMat, first guess at the structure, which DFT may not use (14 atoms): 13 s on 4 vCPUs (Intel Xeon).", "The learned potential PET-OMat, screening and relaxations of candidate slabs, 3 runs (at most 128 atoms): from 76 s (1 face) to 8.4 min (15 faces) on 16 vCPUs (Intel Xeon), summing to 12 min.", "r²SCAN relaxation in a fixed cell, 7 runs (cell with vacuum): from 30 s (56 atoms, 6 k-points, 5 steps) to 1.8 min (126 atoms, 6 k-points, 5 steps) on 16 vCPUs, summing to 5.9 min.", "r²SCAN single point, 11 runs (cell with vacuum): from 11 s (42 atoms, 6 k-points) to 2.2 min (84 atoms, 8 k-points) on 16 vCPUs, summing to 7.1 min.", "r²SCAN single point, 3 runs (14 atoms): from 9 s (60 k-points) to 20 s (112 k-points) on 4 vCPUs (AMD EPYC), summing to 39 s.", "r²SCAN single point with band energies, 3 runs (cell with vacuum): from 1.8 min (84 atoms, 8 k-points, bands at 22 k-points) to 4.8 min (126 atoms, 8 k-points, bands at 14 k-points) on 16 vCPUs (Intel Xeon), summing to 9.0 min.", "r²SCAN single point with band energies, 2 runs (14 atoms, bands at 1 k-point): 6 s (32 k-points) and 6 s (45 k-points) on 4 vCPUs (AMD EPYC).", "HSE06 single point with band energies (14 atoms, 32 k-points, bands at 2 k-points): 7 s on 16 vCPUs (AMD EPYC).", "HSE06 single point, 3 runs (cell with vacuum): from 63 s (42 atoms, 6 k-points) to 2.7 min (56 atoms, 6 k-points) on 16 vCPUs (Intel Xeon), summing to 5.5 min.", "Together these used 11 vCPU-hours.", "These runs were for 4 cuts of its faces together."]}}